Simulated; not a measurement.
{"formula": "SrCoPuO6", "space_group": "P-31c", "property": "relaxed structure and formation energy", "method": {"name": "r²SCAN+U (U = 2.3 eV on Co and 1 eV on Pu)", "program": "dft", "known_error": "On 18 oxides and halides of Np and Pu in our tests, each left out of the fit of its elements' energies, it missed measured formation enthalpies by 0.04 eV per atom on average, but, partly against estimated enthalpies, it put some halides 0.05 to 0.27 too low."}, "notes": ["A learned potential took the relaxation's first steps, and DFT finished it. No distortion of lower symmetry was looked for, except any that an order of spins or orbitals brings, so the crystal may be unstable against one.", "The values with spin–orbit coupling rest on a further run, with no atom moved and the spins started along c. All the others leave it out.", "The hull is built from a list of measured and predicted phases of these elements, in the same method. Most of those were relaxed by a learned potential and then loosely by DFT, which in a few left the potential's cell as it was.", "The energies of the metals with a U, and of O₂, F₂ and Cl₂, each have a shift that is fitted to measured formation enthalpies.", "The density takes Pu's mass number as 244.", "The formation energy is relative to fcc Sr (ferromagnetic in r²SCAN, unlike the real metal; the moments lower that metal by about 8 meV per Sr atom), Co's fitted energy, Pu's fitted energy and O₂'s fitted energy.", "Our list of phases has no other structure of this formula, so none was compared.", "The moments on plutonium are the spins alone, without the orbital moment, which opposes the spin and is usually as large or larger. The real moments on plutonium, and their order, may be quite different, or they may vanish.", "Plutonium has no stable isotope, so this crystal is radioactive.", "The formation energy isn't corrected for spin–orbit coupling.", "In our tests on NpO₂ and PuO₂, the gap in r²SCAN+U was 0.9 to 1.4 eV too narrow (against the measured gaps in McCleskey et al., J. Appl. Phys. 113, 013515, 2013).", "With spin–orbit coupling a gap in r²SCAN+U is usually too narrow, so it needn't be nearer the real one than the gap without.", "r²SCAN+U can choose the wrong magnetic order, or give one to a crystal that really has none."], "caution": "Some of these results are doubtful; see the notes after them.", "values": {"formation_energy_eV_per_atom": -2.231, "energy_above_hull_meV_per_atom": 102, "band_gap_eV": 1.49, "gap_is_direct": false, "least_direct_gap_eV": 1.51, "density_g_per_cm3": 6.47, "volume_Å3_per_atom": 13.88, "magnetic_order": "ferromagnetic", "kind_of_order_is_decided_in_this_method": false, "net_moment_μB_per_formula_unit": 1.0, "band_gap_with_spin_orbit_eV": 1.12, "dimensions_of_bonding": 3, "is_polar": false, "nearest_neighbours_Å": {"Co–O": 1.92, "Pu–O": 2.0, "Sr–O": 2.51}, "neighbours": {"Sr": "6 O at 2.51 Å [SrO₆ octahedron, angles 80 to 100°]", "Co": "6 O at 1.92 Å [CoO₆ octahedron, angles 85 to 94°]", "Pu": "6 O at 2.00 Å [PuO₆ octahedron, angles 80 to 94°]", "O": "1 Co at 1.92 Å, 1 Pu at 2.00 Å and 1 Sr at 2.51 Å"}, "shortest_distances_of_other_pairs_Å": {"Co–Pu": 2.95}, "lowest_mixture_of_other_formulas": [{"formula": "SrPuO4", "space_group": "Pbcm", "share_of_atoms": 0.667, "formation_energy_eV_per_atom": -2.991, "structure_is_by_analogy": true}, {"formula": "Co3O4", "space_group": "Fd-3m", "share_of_atoms": 0.259, "formation_energy_eV_per_atom": -1.309, "structure_is_from": "the Materials Project"}, {"formula": "O2", "share_of_atoms": 0.074}], "energy_above_that_mixture_meV_per_atom": 102}, "structure": {"cell": {"a": 5.114, "c": 11.033}, "sites": [["Sr", "2b", 0, 0, 0], ["Co", "2c", "1/3", "2/3", 0.25], ["Pu", "2d", "2/3", "1/3", 0.25], ["O", "12i", 0.0133, 0.3719, 0.1513]], "relaxed_in": "r²SCAN+U (U = 2.3 eV on Co and 1 eV on Pu)", "before_relaxation": {"source": "a calculated one from the Alexandria database", "space_group": "P-31c", "cell": {"a": 5.157, "c": 11.133}, "sites": [["Sr", "2b", 0, 0, 0], ["Co", "2c", "1/3", "2/3", 0.25], ["Pu", "2d", "2/3", "1/3", 0.25], ["O", "12i", 0.0125, 0.3725, 0.1508]]}}, "notes_on_the_results": {"notes": ["The lowest orders that were compared lie within 1 meV per magnetic atom of each other, so in this method the crystal would order only below about 10 K, if at all, unless other pairs of spins couple more strongly.", "Through its 6 O, Sr shares corners with 6 Co and 6 Pu. Through its 6 O, Co shares edges with 3 Pu, and corners with 6 Sr. Through its 6 O, Pu shares edges with 3 Co, and corners with 6 Sr.", "The magnetic order is undecided, since the lowest states are too close to rank with confidence.", "Occupations of the d and f shells' natural orbitals, out of 1 for each spin, with U = 2.3 eV on Co and 1 eV on Pu: Co, majority 0.99 × 2, 0.98, 0.34 × 2 and minority 0.98 × 2, 0.97, 0.35 × 2; Pu, majority 0.99, 0.54 × 2, 0.51, 0.21 × 3 and minority 0.36 × 3, 0.18 × 3, 0.01. These 5f orbitals are found without spin–orbit coupling, which would mix them, so the real states are combinations of them.", "The electrons with a U may settle in several states, and this is the lowest that a search found in this cell.", "The band gap is indirect, from Γ to M. Both edges of the gap belong to the majority spin. The least direct gap within one spin lies at Γ."]}, "run_times": {"relaxation_and_ground_state": ["The learned potential PET-OMat, first guess at the structure, which DFT may not use (18 atoms): 7 s on 4 vCPUs (Intel Xeon).", "r²SCAN+U single point, 14 runs (18 atoms): from 17 s (48 k-points, light settings) to 2.3 min (108 k-points, spin-polarised, light settings) on 4 vCPUs (Intel Xeon), summing to 14 min.", "r²SCAN+U single point, 10 runs (spin-polarised): from 8 s (36 atoms, 25 k-points, light settings) to 78 s (18 atoms, 48 k-points) on 16 vCPUs, summing to 6.6 min.", "r²SCAN+U search for the lowest filling of the orbitals, 3 runs (18 atoms, 12 k-points, spin-polarised, light settings): 22 s to 13 min each on 4 vCPUs (Intel Xeon), summing to 22 min.", "r²SCAN+U relaxation, 3 runs (18 atoms, 48 k-points, spin-polarised): from 22 s (4 steps) to 79 s (7 steps) on 16 vCPUs, summing to 2.2 min.", "r²SCAN+U single point with band energies, 2 runs (18 atoms, 256 k-points, spin-polarised): 17 s (bands at 9 k-points) and 21 s (bands at 35 k-points) on 16 vCPUs (AMD EPYC).", "r²SCAN+U single point with band energies (18 atoms, 32 k-points, bands at 7 k-points, spin-polarised): 72 s on 4 vCPUs (Intel Xeon).", "r²SCAN+U+SOC single point with band energies, 2 runs (18 atoms, 32 k-points): 55 s (bands at 7 k-points) and 3.7 min (with a search for the band edges over many further k-points) on 16 vCPUs (Intel Xeon).", "Together these used 6.3 vCPU-hours."]}}